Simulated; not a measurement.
{"formula": "Ag2PdCr2O6", "space_group": "C2/m", "property": "magnetic ground state among collinear orders", "method": {"name": "r²SCAN+U (U = 1 eV on Cr)", "program": "dft", "known_error": "On oxides and halides with a U in our tests, it told rightly whether a magnet has a net moment or is an antiferromagnet in 158 of 184, missed measured ordered moments by 0.3 μB on average, and gave an order to 10 of 11 that really have none. Its competing phases and elements may have used any of our builds. Put on one zero, their energies agreed within 0.13 meV per atom in nine of ten, but about one magnetic run in fifty ended in another state."}, "notes": ["The moments are spins alone, and a site's is that within a sphere whose radius is about 0.4 of its atom's shortest bond.", "In our tests on oxides, the gap in r²SCAN with a U missed measured ones by 0.5 eV on average, and was about as often too wide as too narrow."], "caution": "Some of these results are doubtful; see the notes after them.", "structure": {"cell": {"a": 5.185, "b": 8.944, "c": 6.387, "beta": 104.16}, "sites": [["Ag", "4g", 0, 0.1656, 0], ["Pd", "2c", 0, 0, 0.5], ["Cr", "4h", 0, 0.3384, 0.5], ["O", "4i", 0.3851, 0, 0.6625], ["O", "8j", 0.1191, 0.1685, 0.3366]], "relaxed_in": "r²SCAN+U (U = 1 eV on Cr)", "starting_structure": "a calculated one from the Alexandria database"}, "values": {"magnetic_order": "antiferromagnetic", "kind_of_order_is_decided_in_this_method": true, "net_moment_μB_per_formula_unit": 0.0, "site_moments_μB": {"Cr": [2.39, -2.39]}, "list_of_orders": [{"order": "spins opposed in all of the Cr–Cr pairs at 2.90 Å, all at 3.04 Å and all at 6.38 Å", "energy_meV_per_magnetic_atom": -8.4}, {"order": "the ground state's order (spins opposed in all of the Cr–Cr pairs at 2.90 Å, all at 3.04 Å and none at 6.38 Å)", "energy_meV_per_magnetic_atom": -8.3}, {"order": "spins opposed in none of the Cr–Cr pairs at 2.90 Å, half at 3.04 Å and all at 6.38 Å", "energy_meV_per_magnetic_atom": -7.1}, {"order": "spins opposed in none of the Cr–Cr pairs at 2.90 Å, half at 3.04 Å and none at 6.38 Å", "energy_meV_per_magnetic_atom": -7.1}, {"order": "parallel spins", "energy_meV_per_magnetic_atom": 0}]}, "ground_state": {"method": "r²SCAN+U", "program": "dft", "energy_above_hull_meV_per_atom": 43}, "notes_on_the_results": {"notes": ["By their coarse meshes of k-points, the list's energies can be several meV off.", "Spins are opposed in all of the Cr–Cr pairs at 2.89 Å and in all at 3.04 Å. The spins form alternating (010) layers, 1.6 to 2.9 Å apart.", "This is the lowest state found from 13 collinear starts. The list's distances and energies, per Cr, are from rougher runs with fewer k-points, on the structure relaxed from parallel spins. With the two compared states relaxed and with the full k-points, this state lies 8.9 meV per Cr below parallel spins. The order that is lowest in the list has no final run to set against this one, so the pattern of the opposed spins is in doubt. The list leaves out further states, from −4.0 up."]}}